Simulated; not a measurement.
{"formula": "TiZn3", "space_group": "Pmmn", "property": "orbital make-up of the electronic states", "method": {"name": "r²SCAN, with Löwdin's projections of the states", "program": "our DFT code", "known_error": "In our tests on 61 crystals, our DFT code and VASP agreed within 0.05 eV on a centre and 1 point on a share nine times in ten, but another choice of orbitals often changes a share by 10 to 60% of itself, and typically moves a centre by 0.1 eV, or by 0.3 for an early metal's d and 0.7 for a metal's p."}, "notes": ["Our DFT code projects the states on free atoms' orbitals, made orthogonal by Löwdin's method, and our own script averages over energy, so counts and shares are approximate.", "A shell's centre is the mean energy of the middle 80% of its filled states, over all its element's atoms, and its marks are the means around their 10% and 90% points. Its count includes its share of the bonds, so a formally empty shell has one too.", "In our tests against measurement (in arXiv:1505.05245 and arXiv:2007.11150), r²SCAN put the d states of Zn and Cd 1.6 to 3.2 eV too high.", "Energies are from the Fermi level, and states are counted down to −17 eV. A shell may have gaps between its marks, so its centre is a mean and needn't be a level. Weight in a distant band can pull a mark far out, and the centre too.", "Densities of states are of both spins, and are converged to about 5%, except beside narrow peaks and in dips. Those at the Fermi level are averaged over about 0.1 eV, so beside a steep edge they take in its tail.", "The rest of the states lies in shells that aren't named, such as most elements' outer s, or in no orbital, as between the atoms. Most metals' empty p shells aren't projected on, so their neighbours' counts and shares take in part of that weight."], "caution": "The crystal's structure or ground state is in some doubt; see the notes after the results.", "values": {"filled_shells": {"Ti 3d": {"electrons_per_atom": 3.3, "centre_eV": -1.28, "lower_mark_eV": -4.6, "upper_mark_eV": -0.2}, "Zn 3d": {"electrons_per_atom": 10.0, "centre_eV": -7.48, "lower_mark_eV": -8.1, "upper_mark_eV": -6.9}}, "states_at_the_fermi_level_per_eV_per_atom": 0.56, "mean_states_per_eV_per_atom_in_ranges_from_the_fermi_level": {"−1.5 to 0 eV": 0.6, "−0.3 to 0 eV": 0.62, "0 to 0.3 eV": 0.57, "0 to 1.5 eV": 0.58}, "shares_at_the_fermi_level_percent": {"Ti 3d": 75, "Zn 3d": 2, "the rest": 23}, "states_at_the_fermi_level_per_eV_per_atom_of_its_element": {"Ti 3d": 1.7, "Zn 3d": 0.016}}, "structure": {"origin_choice": 2, "cell": {"a": 4.065, "b": 5.345, "c": 5.435}, "sites": [["Ti", "2a", 0.25, 0.25, 0.1019], ["Zn", "2b", 0.25, 0.75, 0.2249], ["Zn", "4e", 0.25, 0.5056, 0.6485]], "relaxed_in": "r²SCAN", "starting_structure": "a calculated one from the Open Quantum Materials Database"}, "ground_state": {"method": "r²SCAN", "program": "our DFT code", "energy_above_hull_meV_per_atom": 62, "magnetic_order": "antiferromagnetic"}, "notes_on_the_results": {"notes": ["Within 1.5 eV of the Fermi level the density of states, per eV and atom and averaged over about 0.1 eV, is highest (0.96) at the upper end of that range. Within 1.5 eV of the Fermi level it is lowest (0.32) at +0.95 eV.", "The remaining notes are on the crystal's structure and ground state.", "Another structure of this formula, a measured one (COD 1527931) in space group Pm-3m, lies 61 meV per atom below the crystal.", "DFT often gives a metal weak moments that the real one lacks, so this one's may not be real."]}, "run_times": {"this_property": ["Our DFT code, r²SCAN single point with density of states (16 atoms, 245 k-points, 1,152-point k-mesh for the density of states, spin-polarised): 2.0 min on 16 vCPUs (Intel Xeon)."]}}